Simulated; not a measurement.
{"material": "amorphous Si₉₀H₁₀ at 2.199 g/cm³", "family": "covalent amorphous films", "design": {"base": "Si", "second": "H", "second_percent": 10, "third": null, "third_percent": 0, "fourth": null, "fourth_percent": 0, "packing": 96}, "nominal_atomic_percent": {"H": 10.0, "Si": 90.0}, "method": "One cell of this glass, which learned potentials quenched from the melt and DFT then relaxed. One cell's values scatter about the glass's. Springs hindered gas molecules from forming while it was hot, and where there is Si they also hinder any O from bonding to C or H. The density is an input. So fast a quench leaves far more dangling bonds than a real film has, and the composition may really crystallise or unmix. VASP then calculated the cells in r²SCAN+rVV10 at one k-point, without spin. A cell counts as relaxed if no force is over 0.15 eV/Å. A learned potential proposes how the ions follow a strain or a field, and directions in which it slides are pinned. That can leave one cell's modulus a fifth too high. The moduli are Voigt's averages, an upper bound. Neighbours are counted within 0.4 Å of the sum of their covalent radii but not across four-membered rings, and their means are over the atoms other than hydrogen. The mean bond length averages each kind of bond's median, and leaves out bonds to hydrogen. The formation energy is from the elements' crystals and molecules, whose runs had their own cutoff and k-meshes, with no correction. The electrons' responses are plain r²SCAN's. The spectrum is of independent electrons on a finer mesh, with the empty bands raised by HSE06's shift. The index is at 633 nm, from ε∞ in a finite field, with that spectrum's dispersion. A defect's absorption can pull a cell's index below √ε∞.", "check_against_measurements": {"summary": "Against measurements on deposited films, at their measured densities, this method's mean error, and its root-mean-square error in a change, were: Young's modulus 15% high and 31% (9 cases, and 4 with no value); index 31% high and 76% (10 cases, and 7 with no value); dielectric constant κ 4% low and 23% (13 cases, and 1 with no value). Over amorphous materials of all sorts, they were 1% high and 2% for 50 bond lengths, and 1% high and 13% for 53 coordination numbers. The index did no better than predicting no change. No formation energy or thermal conductivity was compared.", "properties": {"Young's modulus": {"bar": "missed, with an error in a change of 31%, against a bar of 22% and 143% for predicting no change", "least_change_taken_as_resolved": "37%"}, "dielectric constant κ": {"bar": "missed, with an error in a change of 23%, against a bar of 15% and 40% for predicting no change", "least_change_taken_as_resolved": "27%"}, "mean bond length": {"bar": "missed, with an error in a change of 2.7% among films, against a bar of 2% and 22% for predicting no change", "least_change_taken_as_resolved": "4%"}, "mean coordination number": {"bar": "missed, with an error in a change of 13% (15% among films), against a bar of 10% and 69% for predicting no change", "least_change_taken_as_resolved": "17%"}}, "failed": {"refractive index": "an error in a change of 76%, against a bar of 3.5% and 18% for predicting no change"}}, "atoms_in_the_cell": {"H": 10, "Si": 95}, "density_g_per_cm3": 2.199, "youngs_modulus_gpa": 95.77, "mean_coordination": 4.021, "mean_bond_length_angstrom": 2.365, "formation_energy_ev_per_atom": 0.262, "pressure_gpa": -0.295, "bulk_modulus_gpa": 67.547, "shear_modulus_gpa": 37.893, "hse06_gap_between_levels_at_gamma_ev": 0.123, "failures": ["It gave no response to a field. Its gap in r²SCAN is under 0.25 eV, which is too narrow for a finite field."], "structure_from_the_learned_potential": {"cubic_cell_side_angstrom": 12.646, "positions_angstrom": {"H": [[0.343, 9.851, 11.327], [4.758, 1.137, 6.065], [2.247, 4.011, 4.264], [5.235, 5.525, 2.612], [0.423, 9.194, 1.098], [1.145, 3.659, 2.13], [11.177, 11.152, 10.491], [5.489, 2.813, 4.661], [0.099, 5.852, 12.056], [1.268, 6.489, 1.465]], "Si": [[4.657, 2.634, 2.028], [2.728, 6.789, 1.454], [3.017, 7.947, 8.658], [9.202, 10.543, 3.737], [1.62, 1.354, 5.85], [5.222, 5.19, 12.162], [9.068, 4.397, 7.601], [11.669, 9.077, 1.611], [12.634, 5.643, 8.172], [10.752, 12.163, 0.414], [2.606, 2.639, 11.445], [6.507, 2.849, 5.752], [5.129, 9.018, 9.071], [5.097, 11.561, 2.599], [3.34, 8.275, 3.074], [1.413, 3.637, 5.449], [10.869, 3.343, 3.182], [3.465, 8.034, 12.227], [3.648, 0.463, 5.328], [6.844, 6.78, 5.214], [9.992, 10.599, 9.762], [9.954, 9.938, 0.299], [4.235, 4.966, 1.641], [7.566, 3.241, 8.948], [6.77, 11.204, 11.565], [3.754, 0.773, 3.026], [3.604, 3.852, 8.66], [8.782, 6.568, 8.594], [0.417, 2.1, 12.194], [0.392, 0.355, 4.148], [9.128, 8.874, 11.016], [11.071, 9.731, 7.903], [11.366, 9.577, 3.917], [3.797, 10.868, 6.006], [1.383, 0.672, 8.087], [0.027, 7.368, 9.767], [9.583, 5.308, 12.182], [3.346, 4.81, 10.79], [6.709, 8.968, 10.894], [0.843, 9.263, 8.25], [8.033, 4.636, 5.268], [10.167, 6.873, 10.488], [8.214, 9.756, 1.818], [2.261, 6.881, 10.566], [8.156, 0.891, 1.294], [11.774, 5.349, 0.432], [9.985, 7.831, 7.021], [11.064, 4.044, 8.982], [4.186, 11.024, 8.326], [7.034, 2.823, 1.942], [4.869, 0.346, 9.314], [5.769, 7.457, 12.382], [1.886, 11.206, 9.028], [8.442, 3.386, 11.168], [11.37, 2.107, 10.486], [3.246, 10.397, 12.378], [7.119, 0.914, 8.667], [9.799, 0.908, 6.032], [7.046, 7.755, 1.732], [4.714, 12.21, 11.539], [4.579, 1.776, 12.476], [6.483, 3.262, 12.338], [3.008, 1.75, 9.301], [8.675, 4.228, 3.007], [12.289, 7.406, 4.264], [7.518, 0.64, 6.343], [12.491, 3.429, 1.431], [1.94, 7.835, 4.847], [1.705, 12.42, 2.285], [1.665, 9.787, 6.042], [5.594, 10.295, 4.508], [8.002, 8.687, 6.198], [11.525, 6.284, 6.147], [5.686, 3.967, 7.677], [0.44, 12.532, 0.233], [11.197, 6.857, 2.137], [5.647, 8.078, 3.62], [12.565, 11.074, 5.228], [3.097, 10.461, 2.077], [7.618, 10.924, 5.444], [10.941, 2.734, 6.971], [8.377, 12.308, 10.22], [9.427, 1.19, 11.704], [11.807, 1.002, 8.418], [3.108, 6.741, 6.651], [1.298, 11.002, 11.321], [6.72, 7.745, 7.923], [2.006, 4.844, 7.32], [11.143, 11.831, 6.943], [8.887, 6.196, 1.722], [5.368, 6.135, 6.876], [6.937, 11.556, 1.178], [10.873, 1.194, 3.969], [9.808, 12.482, 2.524], [11.761, 4.108, 5.241]]}}, "structure_relaxed_by_dft": {"cubic_cell_side_angstrom": 12.646, "positions_angstrom": {"H": [[0.318, 9.877, 11.317], [4.803, 1.055, 6.058], [2.302, 4.058, 4.28], [5.304, 5.515, 2.637], [0.434, 9.2, 1.106], [1.189, 3.601, 2.15], [11.177, 11.177, 10.465], [5.386, 2.862, 4.723], [0.109, 5.867, 12.07], [1.287, 6.426, 1.488]], "Si": [[4.68, 2.625, 2.02], [2.742, 6.756, 1.462], [3.014, 7.955, 8.699], [9.221, 10.524, 3.747], [1.635, 1.392, 5.858], [5.252, 5.187, 12.152], [9.059, 4.342, 7.526], [11.674, 9.07, 1.612], [0.011, 5.644, 8.194], [10.778, 12.146, 0.396], [2.606, 2.644, 11.443], [6.472, 2.876, 5.753], [5.112, 9.039, 9.141], [5.07, 11.527, 2.583], [3.311, 8.284, 3.066], [1.451, 3.684, 5.456], [10.887, 3.36, 3.17], [3.473, 8.028, 12.244], [3.644, 0.441, 5.338], [6.831, 6.765, 5.158], [9.996, 10.577, 9.755], [9.96, 9.92, 0.294], [4.291, 4.973, 1.655], [7.599, 3.214, 8.953], [6.768, 11.206, 11.567], [3.772, 0.765, 3.025], [3.618, 3.892, 8.672], [8.769, 6.528, 8.602], [0.419, 2.114, 12.191], [0.419, 0.401, 4.135], [9.136, 8.836, 11.007], [11.061, 9.709, 7.879], [11.399, 9.599, 3.928], [3.784, 10.835, 5.999], [1.31, 0.725, 8.079], [0.018, 7.36, 9.806], [9.601, 5.293, 12.204], [3.349, 4.811, 10.812], [6.719, 8.968, 10.92], [0.815, 9.257, 8.268], [8.013, 4.635, 5.215], [10.176, 6.815, 10.471], [8.235, 9.736, 1.831], [2.257, 6.872, 10.589], [8.145, 0.841, 1.299], [11.802, 5.363, 0.459], [9.939, 7.814, 7.024], [11.093, 4.091, 9.054], [4.159, 11.018, 8.319], [7.056, 2.803, 1.919], [4.828, 0.357, 9.277], [5.779, 7.455, 12.389], [1.835, 11.229, 8.987], [8.48, 3.361, 11.19], [11.399, 2.15, 10.471], [3.247, 10.408, 12.338], [7.093, 0.899, 8.671], [9.775, 0.908, 5.99], [7.045, 7.748, 1.725], [4.718, 12.212, 11.512], [4.581, 1.764, 12.464], [6.483, 3.243, 12.319], [2.97, 1.786, 9.279], [8.682, 4.211, 2.98], [12.286, 7.408, 4.304], [7.495, 0.648, 6.336], [12.523, 3.433, 1.443], [1.941, 7.862, 4.866], [1.714, 12.437, 2.278], [1.636, 9.808, 6.071], [5.594, 10.293, 4.498], [7.942, 8.669, 6.219], [11.518, 6.281, 6.185], [5.706, 4.003, 7.72], [0.463, 12.542, 0.218], [11.204, 6.85, 2.172], [5.63, 8.089, 3.596], [12.58, 11.125, 5.234], [3.062, 10.456, 2.056], [7.622, 10.934, 5.44], [10.864, 2.779, 6.917], [8.379, 12.284, 10.206], [9.442, 1.139, 11.711], [11.702, 1.036, 8.384], [3.144, 6.789, 6.661], [1.285, 11.022, 11.285], [6.691, 7.754, 7.978], [2.03, 4.892, 7.339], [11.083, 11.829, 6.921], [8.89, 6.19, 1.718], [5.39, 6.146, 6.846], [6.922, 11.51, 1.187], [10.886, 1.203, 3.938], [9.841, 12.448, 2.511], [11.786, 4.126, 5.22]]}}, "run_times": ["melt and quenches on learned NEPs in LAMMPS, and an anneal on PET-MAD-S 1.6, 6 runs (105 to 111 atoms): 3,430 to 6,322 s each on 4 vCPUs (AMD EPYC).", "r²SCAN+rVV10 relaxation in VASP, 6 runs (105 to 111 atoms): 149 to 745 s each on 16 vCPUs (AMD EPYC, Intel Xeon).", "r²SCAN response to a field in VASP, 3 runs (105 to 111 atoms): 895 to 1,161 s each on 16 vCPUs (AMD EPYC, Intel Xeon).", "r²SCAN+rVV10 force constants in VASP, 3 runs (105 to 111 atoms): 380 to 665 s each on 16 vCPUs (AMD EPYC).", "r²SCAN+rVV10 elastic constants in VASP, 6 runs (105 to 111 atoms): 423 to 688 s each on 16 vCPUs (AMD EPYC, Intel Xeon).", "HSE06 levels in VASP, 4 runs (105 to 111 atoms): 68 to 520 s each on 16 vCPUs (AMD EPYC, Intel Xeon).", "r²SCAN optical spectrum in VASP, 4 runs (105 to 111 atoms): 216 to 339 s each on 16 vCPUs (AMD EPYC, Intel Xeon).", "r²SCAN response to a field in VASP, with no result: 63 s on 16 vCPUs (AMD EPYC)."]}